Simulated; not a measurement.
{"formula": "CrSeS", "space_group": "P-6m2", "property": "relaxed structure and formation energy", "method": {"name": "r²SCAN+rVV10", "program": "dft", "known_error": "On layered crystals in our tests, it missed measured formation enthalpies by 0.08 eV per atom and volumes by 1.9% on average. Its competing phases and elements may have used any of our builds. Put on one zero, their energies agreed within 0.13 meV per atom in nine of ten, but about one magnetic run in fifty ended in another state."}, "notes": ["A learned potential took the relaxation's first steps, and DFT finished it. No distortion of lower symmetry was looked for, except any that an order of spins or orbitals brings, so the crystal may be unstable against one.", "The hull is built from a list of measured and predicted phases of these elements, in the same method. Most of those were relaxed by a learned potential and then loosely by DFT, which in a few left the potential's cell as it was.", "In our tests the cohesive energies of 22 transition metals missed by 0.4 eV per atom on average, and a compound carries its elements' errors in proportion.", "A label such as Cr1 counts that element's sites, in the structure's order.", "Its gap is called direct or indirect in the zone of the magnetic cell, which is 4 times as large as the crystal's primitive cell and folds its bands.", "r²SCAN+rVV10 can choose the wrong magnetic order, or give one to a crystal that really has none."], "caution": "Some of these results are doubtful; see the notes after them.", "values": {"formation_energy_eV_per_atom": -0.607, "energy_above_hull_meV_per_atom": 214, "cohesive_energy_eV_per_atom": 3.78, "band_gap_eV": 0.06, "gap_is_direct": false, "least_direct_gap_eV": 0.2, "density_g_per_cm3": 4.85, "volume_Å3_per_atom": 18.62, "magnetic_order": "antiferromagnetic", "kind_of_order_is_decided_in_this_method": true, "net_moment_μB_per_formula_unit": 0.0, "dimensions_of_bonding": 2, "is_polar": false, "nearest_neighbours_Å": {"Cr–S": 2.34, "Cr–Se": 2.44}, "neighbours": {"Cr1": "6 Se at 2.44 Å [CrSe₆ trigonal prism]", "Cr2": "6 S at 2.34 Å [CrS₆ trigonal prism]", "Se": "3 Cr at 2.44 Å", "S": "3 Cr at 2.34 Å"}, "shortest_distances_of_other_pairs_Å": {"Cr–Cr": 3.21}, "lowest_mixture_of_other_formulas": [{"formula": "Cr2S3", "space_group": "R-3", "share_of_atoms": 0.556, "formation_energy_eV_per_atom": -1.059, "structure_is_from": "the Materials Project"}, {"formula": "Cr2Se3", "space_group": "R-3", "share_of_atoms": 0.278, "formation_energy_eV_per_atom": -0.834, "structure_is_from": "the Materials Project"}, {"formula": "Se", "share_of_atoms": 0.167}], "energy_above_that_mixture_meV_per_atom": 214}, "structure": {"cell": {"a": 3.211, "c": 12.511}, "sites": [["Cr", "1a", 0, 0, 0], ["Cr", "1b", 0, 0, 0.5], ["Se", "2h", "1/3", "2/3", 0.1274], ["S", "2i", "2/3", "1/3", 0.3855]], "relaxed_in": "r²SCAN+rVV10", "before_relaxation": {"source": "a calculated one from the Open Quantum Materials Database", "space_group": "P-6m2", "cell": {"a": 3.125, "c": 14.089}, "sites": [["Cr", "1a", 0, 0, 0], ["Cr", "1b", 0, 0, 0.5], ["Se", "2h", "1/3", "2/3", 0.1134], ["S", "2i", "2/3", "1/3", 0.3974]]}}, "notes_on_the_results": {"notes": ["Through its 6 Se, Cr1 shares edges with 6 Cr. Through its 6 S, Cr2 shares edges with 6 Cr.", "The strongest bonds, judged by their lengths, form layers, and the shortest contact between those is Se–S at 3.72 Å.", "The formation energy is relative to antiferromagnetic bcc Cr, trigonal Se and orthorhombic S₈.", "Another structure of this formula, one built by analogy in space group P-6m2 too but with its atoms arranged differently, lies 11 meV per atom above the crystal.", "A non-collinear magnetic order, of which none was calculated, is likely to be lower.", "In its magnetic order, a distortion strains the crystal by up to 0.6% and shifts atoms by up to 0.01 Å, which is averaged out in the structure that is given.", "Calculated moments can open a gap as narrow as this crystal's in one that is really a metal, as r²SCAN's do in TaSe₂, though a real gap may also be wider."]}, "run_times": {"relaxation_and_ground_state": ["The learned potential PET-OMat, first guess at the structure, which DFT may not use (6 atoms): 9 s on 4 vCPUs (Intel Xeon).", "r²SCAN+rVV10 single point, 16 runs (6 atoms): from 9 s (676 k-points, light settings) to 17 s (676 k-points, spin-polarised, light settings) on 4 vCPUs (AMD EPYC), summing to 3.7 min.", "r²SCAN+rVV10 single point, 20 runs (light settings): from 9 s (12 atoms, 288 k-points, spin-polarised) to 36 s (24 atoms, 192 k-points, spin-polarised) on 16 vCPUs (AMD EPYC), summing to 6.7 min.", "r²SCAN+rVV10 relaxation, 23 runs: from 6 s (6 atoms, 432 k-points, spin-polarised, 2 steps) to 67 s (12 atoms, 192 k-points, spin-polarised, 13 steps) on 16 vCPUs (AMD EPYC), summing to 11 min.", "r²SCAN+rVV10 relaxation (6 atoms, 432 k-points, 2 steps): 12 s on 4 vCPUs (AMD EPYC).", "r²SCAN+rVV10 single point with band energies, 3 runs (24 atoms, 210 k-points, spin-polarised): from 58 s (bands at 13 k-points) to 1.7 min (bands at 131 k-points) on 16 vCPUs (AMD EPYC), summing to 3.8 min.", "Together these used 5.9 vCPU-hours."]}}